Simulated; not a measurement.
{"formula": "Pt6BBi2", "space_group": "C2/m", "property": "electric field gradients and quadrupole couplings", "method": {"name": "r²SCAN", "program": "dft", "known_error": "These runs use's own PAW data, which differ from the ground state's."}, "notes": ["Spin–orbit coupling is left out, which can move the gradients at and beside Pt and Bi. In our tests it moved some heavy elements' by next to nothing, and Bi's in Bi₂Se₃ by over half."], "caution": "Some of these results are doubtful; see the notes after them.", "values": {"sites": {"Pt1": {"Vzz_1e21_V_per_m2": -12.9, "asymmetry": 0.87}, "Pt2": {"Vzz_1e21_V_per_m2": -16.8, "asymmetry": 0.49}, "B": {"Vzz_1e21_V_per_m2": -0.74, "asymmetry": 0.06, "isotope": "11B", "quadrupole_coupling_size_MHz": 0.727, "highest_NQR_line_MHz": 0.364}, "Bi": {"Vzz_1e21_V_per_m2": 10.0, "asymmetry": 0.68, "Vzz_axis": "along c", "isotope": "209Bi", "quadrupole_coupling_size_MHz": 102, "highest_NQR_line_MHz": 16.4}}}, "structure": {"cell": {"a": 9.786, "b": 5.646, "c": 5.817, "beta": 107.36}, "sites": [["Pt", "4i", 0.1146, 0, 0.7198], ["Pt", "8j", 0.1327, 0.2473, 0.2779], ["B", "2a", 0, 0, 0], ["Bi", "4i", 0.3646, 0, 0.169]], "relaxed_in": "r²SCAN", "starting_structure": "a calculated one from the Alexandria database"}, "ground_state": {"method": "r²SCAN", "program": "dft", "energy_above_hull_meV_per_atom": 130, "magnetic_order": "none"}, "notes_on_the_results": {"notes": ["The gradients are for atoms at rest. Vzz is the tensor's principal value of largest size. A coupling is the size of eQVzz/h, for the isotope's tabulated quadrupole moment Q (Stone, IAEA, INDC(NDS)-0833, 2021, and for Bi arXiv:2503.19488). A site's number counts its element's sites in the structure's order.", "By Löwdin's projections in the DFT code, Bi's p orbital along the axis of Vzz holds 0.97 electrons, and the two across it 0.95 each on average. These counts move charge from anions to cations, so they compare only between sites with like neighbours, and to about 0.03 electron. In our tests an imbalance of under 0.2 electron followed the gradient poorly.", "The gradient at Pt1 and Pt2 is what is left of large parts that cancel.", "At Pt1, Pt2 and B, a coarser mesh of k-points may change the gradient by up to a quarter, or by 0.04 × 10²¹ V/m² where it is small.", "We haven't compared a gradient at Pt1 and Pt2 with measurement, so the known error doesn't cover it.", "Where the asymmetry is near 1, Vzz's sign and axis say little."]}, "run_times": {"this_property": ["r²SCAN single point with electric field gradients (9 atoms, 2,700 k-points): 82 s on 16 vCPUs (Intel Xeon).", "r²SCAN single point with electric field gradients on a coarser k-mesh as a check (9 atoms, 1,296 k-points): 1.9 min on 4 vCPUs (Intel Xeon).", "r²SCAN single point (9 atoms, 576 k-points): 11 s on 16 vCPUs (AMD EPYC).", "Together these used 33 vCPU-minutes."]}}